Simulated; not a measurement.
{"formula": "LaV2O6(IO3)", "space_group": "Pbcm", "property": "point defect", "of": {"defect": "F on O's site", "site": ["O", "4d", 0.4773, 0.9953, 0.25]}, "method": {"name": "r²SCAN supercell at one k-point, searched from several starting structures in PBEsol, corrected for its size, and set against HSE06's band edges", "program": "VASP 6.6.1, with our DFT code for the band edges and the permittivity, and pydefect 0.10.1 for the correction"}, "notes": ["The remaining notes are on the crystal's structure and ground state.", "In our tests on thirteen oxides of pentavalent V, the gap in r²SCAN was from 13% narrower than the measured one to 30% wider, and more often wider."], "caution": "Some of these results are doubtful; see the notes after them.", "structure": {"cell": {"a": 7.105, "b": 14.63, "c": 7.285}, "sites": [["La", "4d", 0.1521, 0.0485, 0.25], ["V", "4c", 0.4726, 0.25, 0], ["V", "4d", 0.1789, 0.7711, 0.25], ["I", "4d", 0.2961, 0.4421, 0.25], ["O", "4c", 0.7442, 0.25, 0], ["O", "4d", 0.0095, 0.6951, 0.25], ["O", "4d", 0.0833, 0.8735, 0.25], ["O", "4d", 0.4619, 0.7768, 0.25], ["O", "4d", 0.4773, 0.9953, 0.25], ["O", "8e", 0.1761, 0.5082, 0.0718], ["O", "8e", 0.3404, 0.1591, 0.0416]], "relaxed_in": "r²SCAN", "starting_structure": "a measured one from the Crystallography Open Database"}, "values": {"host_band_gap_eV": 3.95, "stable_charges": [1, 0, -1], "transition_levels": [{"charges": "+1/0", "above_valence_band_eV": 3.0, "below_conduction_band_eV": 0.95}, {"charges": "0/-1", "above_valence_band_eV": 3.09, "below_conduction_band_eV": 0.86}], "formation_energy_with_fermi_level_at_valence_band_top_eV": {"+1": -1.13, "0": 1.87, "-1": 4.96}, "formation_energy_with_fermi_level_in_mid_gap_eV": 0.84, "growth_for_these_energies": {"chemical_potentials_from_elements_at_0_K_eV": {"F": -2.33, "O": 0.0}, "in_equilibrium_with": ["solid LaVO₄ from the Materials Project", "solid V₂O₅ from our own calculations", "solid LaF₃ from the Materials Project"]}, "unpaired_electrons": {"+1": 0, "0": 1, "-1": 0}, "capture_of_a_carrier": {"charge_before": 0, "captures": "hole", "zero_phonon_line_eV": 3.0, "relaxation_energy_eV": 1.5, "mean_phonon_energy_meV": 47, "huang_rhys_factor": 32.2, "classical_barrier_to_nonradiative_capture_eV": 0.37, "emission_peak_if_radiative_eV": 1.5, "emission_width_at_300_K_eV": 0.74}}, "ground_state": {"method": "r²SCAN", "program": "our DFT code", "energy_above_hull_meV_per_atom": 0, "magnetic_order": "none"}, "notes_on_the_results": {"notes": ["Charges from +1 to −3 were calculated, in a supercell of 104 atoms whose images lie 10.2 Å apart. There, at one mean-value k-point, away from Γ, VASP relaxed 21 defect structures with PBEsol, and then, with r²SCAN, the best at each charge that the defect held. A relaxation stops, often at its first step in the second functional, once it is predicted to gain under 4 meV more in the first or 8 meV in the second, and that gain is counted. One that runs out of steps may have up to 50 meV left. The size correction (after Kumagai and Oba) uses a static permittivity of 12 to 22 by axis. Of three sites it is on the one that is lowest at a charge of +1, by 0.28 and 0.42 eV in PBEsol. Its other charges were started only there, and on another site its levels may differ. Of the seven sites that O has, only three were calculated.", "Aligned by the mean electrostatic potential, HSE06's valence-band top lies 0.61 eV below r²SCAN's, and its conduction-band bottom 0.55 eV above r²SCAN's, whose gap is 2.80 eV with the supercell's settings. These values leave out spin–orbit coupling, which hardly changes the ground state's gap. Unless it is said below, a deep level stays put while those edges move, so its depth changes by that edge's shift.", "At a charge of +1, it has 1 I at 1.98 Å and 1 La at 2.68 Å, where O had 1 I at 1.79 Å and 1 La at 2.44 Å. At a charge of 0, with one unpaired electron and 51% of the atoms' spin on one I, it has 1 La at 2.25 Å and 1 I at 2.36 Å, where O had 1 I at 1.79 Å and 1 La at 2.44 Å, and lies 0.3 Å off the site. At a charge of −1, it has 1 La at 2.13 Å, where O had 1 I at 1.79 Å and 1 La at 2.44 Å (of which 1 I is now 2.73 Å away), and lies 0.6 Å off the site.", "By these energies the crystal can't form from I₂ and O₂ at 1000 K and 1 bar (−1.06 eV for I and −1.10 eV for O), so the growth that needs the least of those gases is taken, whether or not it is the best.", "At a charge of 0 the defect can capture a hole from the valence-band top, which frees 3.00 eV. The atoms then move, by 4.1 amu^½ Å in mass-weighted distance, and give 1.50 eV to phonons, so the emission peaks at 1.50 eV. Of that relaxation, 0.24 eV is the correction for the cell's size, mostly for the ions' polarisation beyond it. The motion and its forces are only those within the cell. By the forces that set off that motion, the phonons' mean energy is 47 meV, and so the Huang–Rhys factor is 32. That makes the band 0.62 eV wide at half its height in the cold, and 0.74 eV at 300 K. The two states' parabolas cross 0.37 eV up, which is the classical barrier to capture without light. Any error in HSE06's gap passes into these energies. Stiff modes rule the phonons' mean energy, so the Huang–Rhys factor is a lower bound. The hole is taken from its band's edge, though by this method it first traps itself in this crystal, by 0.57 eV, which would lower the zero-phonon line by as much. In our tests in GaN, this method's emission peaks were 0.15 to 0.9 eV too low.", "These further numbers aren't settled. A state at a charge of −2 isn't counted, since a carrier is too loosely held for this method to be trusted on its energy. If it is counted, then by r²SCAN's own states, at +1, 0, −1 and −2, (−1/−2) lies 0.03 eV below the conduction-band bottom. A carrier in a wide orbital is counted from its band edge there, and moves with it from r²SCAN to HSE06. The energy of so spread an electron depends on the cell. At its one k-point, the perfect crystal's lowest empty level lies 0.00 eV above the conduction-band bottom.", "With the Fermi level less than 1.13 eV above the valence-band top its energy is below zero, so it would form until it had pushed the Fermi level back.", "The charge 0 is stable by only 0.04 eV, which is within this method's error, so it may not be stable at all. Only the nearest neighbours are listed, so longer bonds may be left out. In such a compound of V, HSE06's gap may be too wide as well as too narrow, and the levels' depths err with it. The edges' error also passes into the formation energies of charged states, and of those with a shallow or localised carrier."], "on_the_method": {"known_error": "Twenty donors' levels were 0.15 eV from measured ones on average, but the seven deeper than 0.1 eV were 0.4 off and the worst 1.4; formation energies were 0.5 eV off for Schottky and Frenkel pairs, nearly all in halides, and a like calculation of neutral oxygen vacancies was 0.8 eV off."}}, "run_times": {"this_property": ["Our DFT code, r²SCAN single point (52 atoms, 18 k-points): 28 s on 4 vCPUs (AMD EPYC).", "Our DFT code, HSE06 single point with band energies (52 atoms, 18 k-points, bands at 1 k-point): 7.7 min on 32 vCPUs (AMD EPYC).", "Our DFT code, r²SCAN single point with band energies (52 atoms, 24 k-points, bands at 4 k-points): 16 s on 16 vCPUs (AMD EPYC).", "Our DFT code, r²SCAN DFPT Γ-point phonons, permittivity and Born charges with their ground state (52 atoms, 24 k-points, further k-points of its own for the field's response): 6.4 min on 16 vCPUs (AMD EPYC).", "pydefect, finite-size charge corrections, 23 runs: 2 to 4 s each on 4 vCPUs, summing to 59 s.", "Its runs, timed or not, include those on the perfect crystal, and any on an element, but not those behind its hull of competing phases."]}}